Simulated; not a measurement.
{"formula": "HgNiGe2O6", "space_group": "C2/c", "property": "refractive index and optical absorption", "method": {"name": "r²SCAN+U by independent particles, moved to HSE06's gap, without excitons, local fields, phonons or spin–orbit coupling", "program": "dft", "known_error": "We have no test on magnets, and in our tests on 54 other crystals with direct gaps over 1.2 eV, it missed the refractive index measured below the gap by 3% on average."}, "notes": ["In a magnet one shift for all transitions is crude, and those within an ion's own shell, which colour many such crystals, are missing. If p, d or f levels of Hg form a band edge, spin–orbit coupling mixes them, which can brighten a weak or forbidden transition, though not one that parity forbids, and can shrink the spread between polarisations.", "The onsets share the error of HSE06's gap. In our tests on 44 magnetic insulators of 3d metals, HSE06 missed the measured gap, mostly an edge of absorption, by 0.7 eV on average, and was usually too wide.", "The remaining notes are on the crystal's structure and ground state.", "In our tests on oxides of divalent Mn or Ni, the gap in r²SCAN with a U was mostly too narrow, by up to 1.8 eV.", "r²SCAN+U can choose the wrong magnetic order, or give one to a crystal that really has none."], "values": {"refractive_index_at_long_wavelengths": 1.96, "electronic_permittivity": 3.82, "refractive_index_at_589_nm": 2.0, "refractive_index_at_589_nm_by_polarisation": {"at 21° from a": 1.96, "along b": 1.99, "at 39° from c": 2.06}, "birefringence_at_long_wavelengths": 0.093, "birefringence_at_589_nm": 0.099, "abbe_number": 26, "onset_of_direct_absorption_at_1_per_μm_eV": 3.62, "onset_above_band_gap_eV": 0.75, "onset_of_direct_absorption_at_10_per_μm_eV": 4.5, "direct_absorption_at_589_nm_per_μm": 0, "efficiency_of_an_ideal_solar_cell_0.5_μm_thick_by_direct_absorption_percent": 1.2}, "structure": {"cell": {"a": 10.143, "b": 9.274, "c": 5.479, "beta": 108.16}, "sites": [["Hg", "4e", 0, 0.2178, 0.25], ["Ni", "4e", 0, 0.5888, 0.25], ["Ge", "8f", 0.2065, 0.0889, 0.7672], ["O", "8f", 0.1139, 0.425, 0.1263], ["O", "8f", 0.1278, 0.2527, 0.647], ["O", "8f", 0.1383, 0.0373, 0.0143]], "relaxed_in": "r²SCAN+U (U = 2.4 eV on Ni)", "starting_structure": "a calculated one from the Alexandria database"}, "ground_state": {"method": "r²SCAN+U", "program": "dft", "energy_above_hull_meV_per_atom": 30, "magnetic_order": "antiferromagnetic"}, "notes_on_the_results": {"notes": ["Every transition is moved up by 1.00 eV, which makes the least direct gap 2.91 eV, as in HSE06. The band gap in HSE06 is 2.87 eV, and without phonons nothing is absorbed between the two.", "The transition across r²SCAN+U's least direct gap, at Γ, is forbidden or nearly so: its Kane energy 2|p|²/m is under 0.01 eV. The first transition at that point whose mean Kane energy is 1 eV or more lies 1.06 eV higher.", "Direct absorption that is under 1 per μm, but can still matter in a thick piece, begins at the least direct gap of 2.91 eV.", "Some polarisation reaches 1 per μm at 3.47 eV, and at 3.80 eV all of them do, a spread of 0.33 eV. The first polarisation lies at 31° from a and the last at 52° from a, 83° apart.", "Up to 10 eV, the mean ε₂, smoothed by 0.1 eV, has a peak of 3.5 at 7.1 eV.", "Sunlight (AM1.5G) offers 2.6 mA/cm² above the band gap of 2.87 eV, of which a film 500 nm thick on a mirror, with no reflection at its front, absorbs 0.5. With only the radiative loss of a perfect absorber with that gap, a film's efficiency would be 1.2%."]}, "run_times": {"this_property": ["HSE06 single point with band energies (20 atoms, 36 k-points, bands at 5 k-points, spin-polarised): 2.0 min on 16 vCPUs (Intel Xeon).", "r²SCAN+U single point with independent-particle optics (20 atoms, 168 k-points, 84-point k-mesh for the optics, 168 bands, k·p interpolation between the k-points, spin-polarised): 46 s on 16 vCPUs (AMD EPYC).", "r²SCAN+U single point with independent-particle optics (20 atoms, 168 k-points, 1 k-point for the optics, 38 empty bands, spin-polarised): 2.2 min on 16 vCPUs (Intel Xeon).", "Together these used 79 vCPU-minutes."]}}